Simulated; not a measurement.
{"formula": "C9H13N3O4", "space_group": "P-1", "property": "electric field gradients and quadrupole couplings", "method": {"name": "r²SCAN+rVV10", "program": "dft", "known_error": "In our tests on 74 crystals, 83 quadrupole couplings of various elements lay typically 10% from the measured ones, and within 25% four times in five, though small ones can be far off."}, "notes": ["The gradients are for atoms at rest. Vzz is the tensor's principal value of largest size. A coupling is the size of eQVzz/h, for the isotope's tabulated quadrupole moment Q (Stone, IAEA, INDC(NDS)-0833, 2021). A site's number counts its element's sites in the structure's order.", "Our tests had no ²H, and no ¹⁴N in a molecule. Where water or a CH₃, NH₃ or NH₄ group turns, a measured coupling is an average, and can be far smaller.", "The remaining notes are on the crystal's structure and ground state.", "In a crystal of molecules, the gap in r²SCAN+rVV10 was typically 35 to 45% narrower than by G₀W₀ in our tests."], "caution": "Some of these results are doubtful; see the notes after them.", "values": {"sites": {"C1": {"Vzz_1e21_V_per_m2": 4.33, "asymmetry": 0.45}, "C2": {"Vzz_1e21_V_per_m2": 1.76, "asymmetry": 0.39}, "C3": {"Vzz_1e21_V_per_m2": 1.0, "asymmetry": 0.59}, "C4": {"Vzz_1e21_V_per_m2": 1.31, "asymmetry": 0.37}, "C5": {"Vzz_1e21_V_per_m2": 3.96, "asymmetry": 0.34}, "C6": {"Vzz_1e21_V_per_m2": 0.86, "asymmetry": 0.64}, "C7": {"Vzz_1e21_V_per_m2": 3.96, "asymmetry": 0.96}, "C8": {"Vzz_1e21_V_per_m2": 3.75, "asymmetry": 0.8}, "C9": {"Vzz_1e21_V_per_m2": 2.34, "asymmetry": 0.73}, "H1": {"Vzz_1e21_V_per_m2": 2.81, "asymmetry": 0.03, "isotope": "2H", "quadrupole_coupling_size_MHz": 0.194, "highest_NQR_line_MHz": 0.147}, "H2": {"Vzz_1e21_V_per_m2": 2.69, "asymmetry": 0.05, "isotope": "2H", "quadrupole_coupling_size_MHz": 0.186, "highest_NQR_line_MHz": 0.141}, "H3": {"Vzz_1e21_V_per_m2": 2.66, "asymmetry": 0.06, "isotope": "2H", "quadrupole_coupling_size_MHz": 0.184, "highest_NQR_line_MHz": 0.141}, "H4": {"Vzz_1e21_V_per_m2": 2.76, "asymmetry": 0.04, "isotope": "2H", "quadrupole_coupling_size_MHz": 0.19, "highest_NQR_line_MHz": 0.145}, "H5": {"Vzz_1e21_V_per_m2": 2.8, "asymmetry": 0.08, "isotope": "2H", "quadrupole_coupling_size_MHz": 0.194, "highest_NQR_line_MHz": 0.149}, "H6": {"Vzz_1e21_V_per_m2": 2.66, "asymmetry": 0.06, "isotope": "2H", "quadrupole_coupling_size_MHz": 0.184, "highest_NQR_line_MHz": 0.141}, "H7": {"Vzz_1e21_V_per_m2": 2.74, "asymmetry": 0.03, "isotope": "2H", "quadrupole_coupling_size_MHz": 0.19, "highest_NQR_line_MHz": 0.144}, "H8": {"Vzz_1e21_V_per_m2": 1.78, "asymmetry": 0.29, "isotope": "2H", "quadrupole_coupling_size_MHz": 0.123, "highest_NQR_line_MHz": 0.101}, "H9": {"Vzz_1e21_V_per_m2": 2.76, "asymmetry": 0.04, "isotope": "2H", "quadrupole_coupling_size_MHz": 0.191, "highest_NQR_line_MHz": 0.145}, "H10": {"Vzz_1e21_V_per_m2": 2.62, "asymmetry": 0.23, "isotope": "2H", "quadrupole_coupling_size_MHz": 0.181, "highest_NQR_line_MHz": 0.146}, "H11": {"Vzz_1e21_V_per_m2": 2.77, "asymmetry": 0.04, "isotope": "2H", "quadrupole_coupling_size_MHz": 0.192, "highest_NQR_line_MHz": 0.146}, "H12": {"Vzz_1e21_V_per_m2": 2.78, "asymmetry": 0.2, "isotope": "2H", "quadrupole_coupling_size_MHz": 0.192, "highest_NQR_line_MHz": 0.154}, "H13": {"Vzz_1e21_V_per_m2": 1.66, "asymmetry": 0.31, "isotope": "2H", "quadrupole_coupling_size_MHz": 0.115, "highest_NQR_line_MHz": 0.095}, "O1": {"Vzz_1e21_V_per_m2": -9.9, "asymmetry": 0.98, "isotope": "17O", "quadrupole_coupling_size_MHz": 6.13, "highest_NQR_line_MHz": 1.63}, "O2": {"Vzz_1e21_V_per_m2": -12.1, "asymmetry": 0.6, "isotope": "17O", "quadrupole_coupling_size_MHz": 7.52, "highest_NQR_line_MHz": 2.13}, "O3": {"Vzz_1e21_V_per_m2": 11.1, "asymmetry": 0.23, "isotope": "17O", "quadrupole_coupling_size_MHz": 6.9, "highest_NQR_line_MHz": 2.05}, "O4": {"Vzz_1e21_V_per_m2": -14.4, "asymmetry": 0.09, "isotope": "17O", "quadrupole_coupling_size_MHz": 8.94, "highest_NQR_line_MHz": 2.68}, "N1": {"Vzz_1e21_V_per_m2": -7.14, "asymmetry": 0.4, "Vzz_axis": "at 55° to its shortest bond (to C)", "isotope": "14N", "quadrupole_coupling_size_MHz": 3.53, "highest_NQR_line_MHz": 2.99}, "N2": {"Vzz_1e21_V_per_m2": 3.94, "asymmetry": 0.82, "Vzz_axis": "at 85° to the line to its nearest atom, an H", "isotope": "14N", "quadrupole_coupling_size_MHz": 1.95, "highest_NQR_line_MHz": 1.86}, "N3": {"Vzz_1e21_V_per_m2": -6.02, "asymmetry": 0.62, "Vzz_axis": "at 86° to the line to its nearest atom, an H", "isotope": "14N", "quadrupole_coupling_size_MHz": 2.98, "highest_NQR_line_MHz": 2.7}}}, "structure": {"cell": {"a": 3.818, "b": 9.772, "c": 13.571, "alpha": 85.68, "beta": 84.97, "gamma": 82.84}, "sites": [["C", "2i", 0.0381, 0.2117, 0.3643], ["C", "2i", 0.0387, 0.7837, 0.7347], ["C", "2i", 0.0701, 0.6163, 0.1032], ["C", "2i", 0.0567, 0.103, 0.1026], ["C", "2i", 0.1197, 0.2801, 0.8264], ["C", "2i", 0.1001, 0.6728, 0.5717], ["C", "2i", 0.1102, 0.1096, 0.2088], ["C", "2i", 0.2852, 0.4897, 0.1471], ["C", "2i", 0.3797, 0.0025, 0.3497], ["H", "2i", 0.1221, 0.3748, 0.4508], ["H", "2i", -0.0265, 0.0033, 0.0897], ["H", "2i", 0.1116, 0.4133, 0.947], ["H", "2i", 0.1403, 0.8128, 0.9198], ["H", "2i", 0.2083, 0.6987, 0.7674], ["H", "2i", 0.2603, 0.6711, 0.055], ["H", "2i", 0.2407, 0.7127, 0.504], ["H", "2i", 0.219, 0.5836, 0.265], ["H", "2i", 0.3026, 0.1142, 0.0566], ["H", "2i", 0.284, 0.1773, 0.6571], ["H", "2i", 0.2725, 0.5943, 0.6113], ["H", "2i", 0.3525, 0.1018, 0.54], ["H", "2i", 0.4447, 0.922, 0.2097], ["O", "2i", 0.0364, 0.2891, 0.7371], ["O", "2i", 0.3446, 0.1889, 0.8611], ["O", "2i", 0.3593, 0.4937, 0.2405], ["O", "2i", 0.3966, 0.391, 0.0991], ["N", "2i", 0.2413, 0.1059, 0.406], ["N", "2i", 0.3167, 0.004, 0.2525], ["N", "2i", 0.4165, 0.1042, 0.6118]], "relaxed_in": "r²SCAN+rVV10", "starting_structure": "a measured one from the Crystallography Open Database"}, "ground_state": {"method": "r²SCAN+rVV10", "program": "dft", "energy_above_hull_meV_per_atom": 128, "magnetic_order": "none"}, "notes_on_the_results": {"notes": ["By Löwdin's projections, N1's p orbital along the axis of Vzz holds 1.57 electrons, and the two across it 1.20 each on average; N2's p orbital along the axis of Vzz holds 1.18 electrons, and the two across it 1.41 each on average; N3's p orbital along the axis of Vzz holds 1.62 electrons, and the two across it 1.30 each on average. These counts move charge from anions to cations, so they compare only between sites with like neighbours, and to about 0.03 electron. In our tests such counts followed large changes of a gradient, but not always those of about 10%.", "Where the asymmetry is near 1, Vzz's sign and axis say little.", "The remaining notes are on the crystal's structure and ground state.", "Its volume ends 8% smaller and its cell's a ends 7% shorter than in the measured structure from which it began. The calculation leaves out thermal and zero-point expansion."]}, "run_times": {"this_property": ["r²SCAN+rVV10 single point with electric field gradients (58 atoms, 80 k-points): 24 s on 16 vCPUs (Intel Xeon).", "r²SCAN+rVV10 single point (58 atoms, 80 k-points): 63 s on 16 vCPUs (Intel Xeon).", "Together these used 23 vCPU-minutes."]}}